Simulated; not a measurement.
{"formula": "InCl", "space_group": "P2_13", "property": "relaxed structure and ground state", "method": {"name": "r²SCAN+rVV10", "program": "dft", "in_general": "The crystal is relaxed with density functional theory in a plane-wave PAW code, using r²SCAN+rVV10, with spin. That is r²SCAN, a meta-GGA functional, with the nonlocal rVV10 term for dispersion forces. DFT starts from a learned potential's guess (PET-MAD or PET-OMat) where that lies near the starting structure, and from the starting structure too where the guess goes far. A few collinear magnetic orders are tried wherever a moment survives, and the relaxation keeps the starting symmetry unless such an order lowers it. All this is at 0 K, for perfectly ordered crystals, without zero-point energy, spin–orbit coupling or a Hubbard U."}, "structure": {"cell": {"a": 12.148}, "sites": [["In", "4a", 0.0337, 0.0337, 0.0337], ["In", "4a", 0.4642, 0.4642, 0.4642], ["In", "12b", 0.0318, 0.7488, 0.7832], ["In", "12b", 0.0287, 0.7517, 0.285], ["Cl", "4a", 0.2068, 0.2068, 0.2068], ["Cl", "4a", 0.8025, 0.8025, 0.8025], ["Cl", "12b", -0.0055, 0.3041, 0.9433], ["Cl", "12b", 0.0156, 0.3054, 0.4393]], "relaxed_in": "r²SCAN+rVV10", "starting_structure": "a measured one from the Crystallography Open Database", "before_relaxation": {"space_group": "P2_13", "cell": {"a": 12.368}, "sites": [["In", "4a", 0.032, 0.032, 0.032], ["In", "4a", 0.469, 0.469, 0.469], ["In", "12b", 0.028, 0.752, 0.778], ["In", "12b", 0.0292, 0.7487, 0.2788], ["Cl", "4a", 0.2029, 0.2029, 0.2029], ["Cl", "4a", 0.7983, 0.7983, 0.7983], ["Cl", "12b", 0.004, 0.304, 0.9472], ["Cl", "12b", 0.0097, 0.3025, 0.45]]}}, "values": {"volume_Å3_per_atom": 28.01, "density_g_per_cm3": 4.45, "formation_energy_eV_per_atom": -1.007, "cohesive_energy_eV_per_atom": 2.99, "band_gap_eV": 2.24, "least_direct_gap_eV": 2.25, "magnetic_order": "none"}, "measured": ["Measured at an unlisted temperature: a = 12.368 Å (Acta Crystallographica 20, 905, 1966; COD 2310999). The relaxed volume is 5.2% smaller. In the measured cell, the relaxed fractional coordinates put every atom within 0.16 Å of its measured place."], "notes_on_the_results": {"notes": ["Relaxed InCl: space group P2_13, 64 atoms in the primitive cell, 28.01 Å³ per atom, 4.45 g/cm³", "Neighbours: In1 and In2 have 3 Cl at 2.86 to 2.87 Å and 3 In at 3.40 to 3.53 Å. In3 has 6 Cl (3 at 2.85 to 2.90 and 3 at 3.35 to 3.57 Å) and 3 In (1 at 3.40 and 2 at 3.49 Å). In4 has 5 Cl at 2.85 to 3.37 Å and 3 In (2 at 3.52 and 1 at 3.53 Å) [1 more Cl at 3.55 Å]. Cl1 has 6 In (3 at 2.91 and 3 at 3.35 Å). Cl2 and Cl4 have 3 In at 2.85 to 2.90 Å. Cl3 has 5 In at 2.85 to 3.37 Å.", "Formation energy: −1.007 eV per atom, from fcc In (space group Fm-3m) and Cl₂ molecules.", "Magnetism: no moments survive from a start with parallel spins.", "Band gap (r²SCAN+rVV10): 2.24 eV, indirect, from a point near k = (0.25, 0.19, 0) to a point near k = (0.28, 0, 0.06). At their nearest, the two edges' k-points lie 0.11 Å⁻¹ apart. The least direct gap is 2.25 eV, at a point near k = (0.25, 0, 0.19). Here k is in the reciprocal axes of the conventional cell."]}, "run_times": {"this_calculation": ["The learned potential PET-MAD, first guess at the structure, which DFT may not use (64 atoms): 14 s on 4 vCPUs (AMD EPYC).", "r²SCAN+rVV10 single point (64 atoms, 2×2×2 k-mesh, spin-polarised): 75 s on 16 vCPUs (Intel Xeon).", "r²SCAN+rVV10 relaxation, 2 runs (64 atoms): 37 s (3×3×3 k-mesh, 2 steps) and 68 s (2×2×2 k-mesh, 7 steps) on 16 vCPUs.", "r²SCAN+rVV10 single point with band energies, 4 runs (64 atoms, 2×2×2 k-mesh): from 38 s (bands at 7 k-points) to 69 s (bands at 28 k-points) on 16 vCPUs, summing to 3.2 min.", "Together these used 1.7 vCPU-hours."]}}